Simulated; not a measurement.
{"formula": "Ba2GdMoO6", "space_group": "C2/m", "property": "Mössbauer parameters", "of": {"nucleus": "155Gd"}, "method": {"name": "r²SCAN", "program": "dft", "known_error": "In our tests its isomer shifts missed 17 measured ones by 0.02 mm/s on average, of a range of 0.7."}, "notes": ["The parameters are for atoms at rest. Velocities are for the γ ray of 86.5 keV. They are calculated without the U, on the structure and in the magnetic order that r²SCAN+U gave. The coupling is eQVzz, for the ground level's tabulated quadrupole moment Q of +1270 mb (Stone, IAEA, INDC(NDS)-0833, 2021).", "The isomer shift is against a source in SmPd₃, from the density at the nucleus by a straight line that is fitted to the measured shifts of 17 sites. Thirteen of those sites are in closely related silicides, and none is in an oxide. In our tests on three metals, Vzz was 0.4 to 1.6 times the measured one.", "Spin–orbit coupling is left out, which can move the gradients at and beside Gd. In our tests it moved some heavy elements' by next to nothing, and Bi's in Bi₂Se₃ by over half.", "The gradients are those of the magnetic state, whose order, uneven filling of the orbitals or slight distortion can give a site a gradient or an asymmetry that the structure's symmetry forbids.", "A range runs over a site's atoms, which the magnetic state makes differ.", "The remaining notes are on the crystal's structure and ground state.", "The gap in r²SCAN+U may be too narrow, but a U on Mo or W can also open a gap in a crystal that is really a metal.", "r²SCAN+U can choose the wrong magnetic order, or give one to a crystal that really has none."], "caution": "Some of these results are doubtful; see the notes after them.", "structure": {"cell": {"a": 8.336, "b": 8.566, "c": 5.948, "beta": 134.45}, "sites": [["Ba", "4g", 0, 0.2516, 0], ["Gd", "2c", 0, 0, 0.5], ["Mo", "2d", 0, 0.5, 0.5], ["O", "4h", 0, 0.2642, 0.5], ["O", "4i", 0.2419, 0, 0.438], ["O", "4i", 0.2963, 0, 0.0289]], "relaxed_in": "r²SCAN+U (U = 2.7 eV on Mo)", "starting_structure": "a calculated one from the Materials Project"}, "values": {"sites": {"Gd": {"isomer_shift_mm_per_s": 0.46, "quadrupole_coupling_mm_per_s": {"from": 2.48, "to": 2.56}, "Vzz_1e21_V_per_m2": {"from": 5.63, "to": 5.81}, "asymmetry": {"from": 0.05, "to": 0.1}, "Vzz_axis": "along a (towards a neighbouring O)"}}}, "ground_state": {"method": "r²SCAN+U", "program": "dft", "energy_above_hull_meV_per_atom": 0, "magnetic_order": "antiferromagnetic"}, "notes_on_the_results": {"notes": ["No hyperfine field is given, since in our tests at Eu and Gd its contact part was 3 to 8 times the whole measured field.", "By the DFT code in r²SCAN the crystal is a metal, with moments of up to 6.84 μB, so these values are of another state than the DFT code's in r²SCAN+U.", "The remaining notes are on the crystal's structure and ground state.", "The crystal's relaxation began in space group P-1 with 10 atoms in the primitive cell, and ended within 0.03 Å of the higher symmetry of space group C2/m.", "The electrons with a U may settle in several states, and this is the lowest that a search found in this cell."]}, "run_times": {"this_property": ["r²SCAN single point, 2 runs (20 atoms, spin-polarised): 70 s (36 k-points) and 16 min (288 k-points) on 16 vCPUs (AMD EPYC).", "r²SCAN single point with electric field gradients, with its SCF unconverged (20 atoms, 640 k-points, spin-polarised): 43 min on 16 vCPUs (AMD EPYC).", "r²SCAN single point with electric field gradients, 3 runs (20 atoms, spin-polarised): from 8.0 min to 14 min (both of those: 288 k-points) on 16 vCPUs (AMD EPYC), summing to 33 min.", "Together these used 25 vCPU-hours."]}}